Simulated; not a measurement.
{"formula": "Ag10Si3S11", "space_group": "P-1", "property": "point defect", "of": {"defect": "interstitial S"}, "method": {"name": "r²SCAN supercell at one k-point, searched from several starting structures in PBEsol, corrected for its size, and set against HSE06's band edges", "program": "VASP 6.6.1, with our DFT code for the band edges and the permittivity, and pydefect 0.10.1 for the correction"}, "notes": ["Charges from +2 to −2 were calculated, in a supercell of 96 atoms whose images lie 12.8 Å apart. There, at one mean-value k-point, away from Γ, VASP relaxed 17 defect structures with PBEsol, and then, with r²SCAN, the best at each charge that the defect held. A relaxation stops, often at its first step in the second functional, once it is predicted to gain under 4 meV more in the first or 8 meV in the second, and that gain is counted. One that runs out of steps may have up to 50 meV left. The size correction (after Kumagai and Oba) uses a static permittivity of 11.3 to 14.7 by axis.", "The remaining notes are on the crystal's structure and ground state.", "r²SCAN puts Cu's and Ag's filled d levels too high, so such a compound's gap is typically 0.6 to 1.1 eV too narrow, and can close."], "caution": "Some of these results are doubtful; see the notes after them.", "values": {"host_band_gap_eV": 2.01, "stable_charges": null, "transition_levels": [{"charges": "0/-2", "above_valence_band_eV": 1.96, "below_conduction_band_eV": 0.05}], "formation_energy_with_fermi_level_at_valence_band_top_eV": {"0": 0.64, "-2": 4.55}, "formation_energy_with_fermi_level_in_mid_gap_eV": 0.64, "growth_for_these_energies": {"favours_the_defect": "most", "chemical_potentials_from_elements_at_0_K_eV": {"S": 0.0}, "in_equilibrium_with": ["elemental S"]}, "opposite_growth": {"chemical_potentials_from_elements_at_0_K_eV": {"S": -0.55}, "in_equilibrium_with": ["elemental Ag", "solid SiS₂ from the Materials Project"], "adds_to_formation_energy_eV": 0.55}}, "structure": {"cell": {"a": 6.433, "b": 12.389, "c": 13.569, "alpha": 68.7, "beta": 80.06, "gamma": 79.15}, "sites": [["Ag", "2i", 0.0087, 0.2668, 0.3129], ["Ag", "2i", 0.0588, 0.687, 0.4706], ["Ag", "2i", 0.1143, 0.9625, 0.6534], ["Ag", "2i", 0.2051, 0.5852, 0.0357], ["Ag", "2i", 0.2349, 0.4007, 0.8316], ["Ag", "2i", 0.2864, 0.8375, 0.1225], ["Ag", "2i", 0.2851, 0.3615, 0.6297], ["Ag", "2i", 0.3278, 0.0234, 0.9009], ["Ag", "2i", 0.3916, 0.9674, 0.2989], ["Ag", "2i", 0.3367, 0.7308, 0.8108], ["Si", "2i", 0.1938, 0.1793, 0.0639], ["Si", "2i", 0.3024, 0.5137, 0.3021], ["Si", "2i", 0.4845, 0.2094, 0.4604], ["S", "2i", 0.0168, 0.5258, 0.6647], ["S", "2i", 0.0312, 0.3285, 0.1049], ["S", "2i", 0.1053, 0.0175, 0.1782], ["S", "2i", 0.1111, 0.2021, 0.911], ["S", "2i", 0.1945, 0.8639, 0.5141], ["S", "2i", 0.285, 0.1564, 0.609], ["S", "2i", 0.3232, 0.6796, 0.3084], ["S", "2i", 0.3954, 0.1718, 0.3365], ["S", "2i", 0.4704, 0.4962, 0.1577], ["S", "2i", 0.4705, 0.8186, 0.9456], ["S", "2i", 0.4819, 0.3963, 0.4295]], "relaxed_in": "r²SCAN", "starting_structure": "a calculated one from the Materials Project"}, "ground_state": {"method": "r²SCAN", "program": "our DFT code", "energy_above_hull_meV_per_atom": 0, "magnetic_order": "none"}, "notes_on_the_results": {"notes": ["Aligned by the mean electrostatic potential, HSE06's valence-band top lies 0.48 eV below r²SCAN's, and its conduction-band bottom 0.15 eV above r²SCAN's, whose gap is 1.38 eV with the supercell's settings. Unless it is said below, a deep level stays put while those edges move, so its depth changes by that edge's shift.", "The level (0/−2) is where those two charges cross, but the charge −1 may be stable between them, since the search for a trapped hole found only one that has at most a quarter of its orbital on any one atom, and whose depth this method can't give. Such a carrier can still be a small polaron that one atom shares with its neighbours. By r²SCAN or r²SCAN+rVV10, with the self-interaction taken out, most that we examined had over two thirds of their orbital on seven atoms. The charge of 0 may not be stable at all, since the state at a charge of −1 may lie lower. It isn't known whether the defect can turn positive.", "At a charge of −2, it has 1 Si at 2.18 Å and 4 Ag at 2.42 to 2.84 Å, and 3 Ag atoms have moved 1.5 to 1.6 Å off their sites. At a charge of 0, it has 1 S at 2.09 Å and 1 Ag at 2.36 Å, and one S atom has moved 0.8 Å away from it.", "At a charge of +2 it or the atoms near it can rearrange, but the best such structure that was found seems to miss being stable by 0.63 eV (which isn't settled) where it comes nearest: it has 1 S at 2.02 Å and 1 Si at 2.17 Å, and one Ag atom has moved 1.9 Å away from it.", "This method gives each carrier all of its band edge's move from r²SCAN to HSE06, or none of it, though a carrier may really take a part. Carriers in a wide orbital are given all of it, which raises the calculated state by 1.0 eV at a charge of +2 and 0.5 eV at +1, and may be too much. So the energy at a charge of +2 or +1 turns on that, and isn't settled. That leaves the list of stable charges unsettled.", "These further numbers aren't settled. A state at a charge of −1 isn't counted, since a carrier might trap itself more deeply. If it is counted, then by r²SCAN's own states, at +2, +1, 0, −1 and −2, the metastable (−1/−2) lies 0.69 eV below the conduction-band bottom. At a charge of −1 the search for a trapped hole found one that is bound by 1.24 eV, but only 21% of it lies on its leading atom. The distortion that traps the hole costs 0.29 eV, so that its light would peak at 0.48 eV.", "These numbers aren't settled, and are only for information. The charges that came out stable are 0 and −2. With the Fermi level at the valence-band top, the formation energy came out at 1.27 eV at a charge of +2 and 0.73 eV at +1.", "The level (0/−2) lies inside r²SCAN's own conduction band, and would leave the gap if it moved with that edge to HSE06's. The level (0/−2) lies so near the conduction-band bottom that the charge −2 may not be stable. Only its likeliest places were calculated, so a lower one may have been missed. Only the nearest neighbours are listed, so longer bonds may be left out.", "The remaining notes are on the crystal's structure and ground state.", "The crystal's relaxation moved far from the starting structure."], "on_the_method": {"known_error": "This sort of defect wasn't checked systematically, but donors' levels deeper than 0.1 eV were 0.4 eV from measured ones on average, and anion vacancies' 0.6 eV; formation energies were 0.5 eV off for Schottky and Frenkel pairs, nearly all in halides, and a like calculation of neutral oxygen vacancies was 0.8 eV off."}}, "run_times": {"this_property": ["Our DFT code, r²SCAN single point (48 atoms, 12 k-points): 7 s on 16 vCPUs (AMD EPYC).", "Our DFT code, HSE06 single point with band energies (48 atoms, 6 k-points, bands at 1 k-point): 4.8 min on 32 vCPUs (Intel Xeon).", "Our DFT code, r²SCAN single point with band energies (48 atoms, 30 k-points, bands at 4 k-points): 61 s on 16 vCPUs (Intel Xeon).", "Our DFT code, r²SCAN DFPT Γ-point phonons, permittivity and Born charges with their ground state (48 atoms, 24 k-points, further k-points of its own for the field's response): 38 min on 16 vCPUs (Intel Xeon).", "Our DFT code, r²SCAN DFPT Γ-point phonons with their ground state (48 atoms, 72 k-points): 70 min on 16 vCPUs (Intel Xeon).", "pydefect, finite-size charge corrections, 24 runs: 2 to 6 s each on 4 vCPUs (Intel Xeon), summing to 63 s.", "Its runs, timed or not, include those on the perfect crystal, and any on an element, but not those behind its hull of competing phases."]}}